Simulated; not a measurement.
{"material": "amorphous Ga₄₀Sn₄₀In₂₀ oxide", "nominal_atomic_percent": {"Ga": 14.81, "In": 7.41, "O": 62.96, "Sn": 14.81}, "how_its_cells_were_made": "The learned potential PET-MAD-S 1.6 cooled 6 melts of about 99 atoms (starting temperature 3200 to 4300 K) at 71 to 94 K/ps, with its pressure corrected to DFT's, to 45% of their starting temperature, and then to 300 K in a few ps. VASP, in r²SCAN+rVV10 without spin, then relaxed each glass's atoms and volume at 0 K. Springs kept the hot anions from pairing. So fast a quench leaves more disorder than a real glass has, and the composition may really crystallise or unmix.", "cell": "Number 4 of 6. One cell's values scatter about the glass's.", "atoms_in_the_cell": {"Ga": 15, "In": 7, "O": 63, "Sn": 15}, "structure": {"method": "A learned potential's quench, last relaxed in r²SCAN+rVV10 by our DFT code.", "cubic_cell_side_angstrom": 10.705, "positions_angstrom": {"Ga": [[3.68, 2.82, 5.7], [5.5, 9.51, 2.81], [3.12, 0.41, 1.81], [5.56, 10.59, 5.53], [3.16, 0.43, 7.36], [1.14, 8.75, 1.45], [3.12, 9.54, 9.73], [0.12, 6.25, 1.88], [9.08, 8.97, 0.58], [6.61, 1.82, 2.81], [6.99, 2.94, 8.11], [10.16, 4.77, 9.34], [8.75, 1.07, 0.85], [3.7, 6.94, 2.04], [9.75, 9.42, 3.39]], "In": [[9.95, 5.49, 5.54], [5.45, 1.07, 10.31], [2.04, 5.12, 7.45], [1.21, 1.86, 3.84], [4.06, 3.43, 2.27], [5.97, 8.02, 10.7], [1.0, 3.18, 0.74]], "O": [[3.18, 7.6, 3.8], [8.73, 10.53, 10.18], [7.14, 9.93, 6.45], [0.11, 8.78, 10.51], [2.93, 3.92, 0.43], [1.78, 7.02, 1.65], [4.49, 1.27, 6.31], [7.43, 8.45, 9.0], [3.61, 5.31, 2.92], [7.87, 7.6, 0.86], [6.82, 1.09, 8.69], [10.66, 2.34, 5.49], [8.58, 6.92, 6.41], [7.07, 2.01, 0.97], [4.51, 1.56, 1.46], [4.48, 4.51, 5.64], [10.48, 5.03, 0.58], [8.21, 8.32, 3.83], [4.09, 6.9, 0.25], [3.72, 9.53, 6.47], [6.25, 0.33, 3.77], [7.87, 4.83, 1.83], [6.44, 5.89, 9.82], [8.45, 1.96, 3.37], [5.63, 7.64, 2.28], [5.88, 3.29, 3.61], [0.5, 3.11, 9.39], [5.72, 9.96, 0.91], [5.92, 7.23, 6.98], [1.63, 1.43, 1.81], [8.99, 10.31, 1.94], [1.32, 5.12, 5.34], [4.71, 8.79, 9.15], [8.6, 3.99, 4.83], [9.86, 9.17, 7.8], [2.66, 9.63, 0.76], [5.62, 3.25, 9.48], [10.11, 8.0, 2.04], [2.13, 8.53, 8.53], [9.67, 2.58, 1.08], [8.37, 3.69, 9.36], [9.38, 1.06, 7.3], [9.56, 10.56, 4.9], [9.66, 5.83, 3.34], [1.8, 0.38, 5.27], [6.73, 6.15, 4.4], [10.38, 4.37, 7.35], [3.64, 0.54, 9.18], [1.06, 5.98, 9.02], [3.73, 10.16, 3.25], [0.85, 8.53, 5.63], [0.97, 9.68, 3.08], [3.1, 2.66, 4.0], [5.51, 8.88, 4.68], [7.0, 4.68, 7.22], [5.42, 4.54, 1.08], [2.87, 6.84, 6.37], [3.86, 5.71, 8.39], [0.57, 3.66, 2.91], [2.4, 3.05, 7.07], [9.3, 6.45, 9.05], [7.01, 2.35, 6.19], [1.3, 0.58, 7.77]], "Sn": [[7.09, 4.07, 0.13], [8.06, 10.24, 8.29], [7.6, 6.74, 2.65], [2.44, 9.27, 4.59], [6.56, 4.3, 5.26], [3.08, 5.81, 4.71], [7.1, 8.0, 5.49], [4.05, 7.72, 7.63], [0.44, 2.45, 7.51], [0.18, 10.22, 6.41], [9.31, 3.77, 2.78], [8.74, 1.73, 5.37], [7.48, 6.51, 8.18], [0.23, 7.77, 8.82], [4.32, 5.03, 10.17]]}}, "density": {"method": "The volume that VASP's r²SCAN+rVV10 gave after the learned potential's quench.", "known_error": "It was 4% from the measured density (root mean square) in 45 oxide glasses and dense films.", "g_per_cm3": 6.28}, "thermal_conductivity": {"method": "Calculated by the harmonic theory of Allen and Feldman, in r²SCAN+rVV10 without spin, by our plane-wave PAW DFT code. That relaxed the cell's atoms again at its volume, to 0.003 eV/Å, and found its force constants by perturbation theory, at 500 eV and Γ. They were interpolated to 4×4×4 wavevectors, with the long-ranged forces of the Born charges. A mode's diffusivity sums its couplings to the others by the heat flux, and we gave that sum's delta function a Gaussian's standard deviation of 1.1 meV, which is four spacings of the lower half of the modes. The modes have Bose–Einstein statistics, and the structure is frozen at every temperature. Anharmonicity, the long free paths of sound waves, any electrons' heat and a film's interfaces are left out.", "known_error": "It usually reads low, and it failed its check on films. For about 55 bulk oxide glasses at room temperature, it gave a median 0.8 of the measured value, and 0.65 to 1.1 for eight in ten. About a quarter of those were measured as diffusivities, which we multiplied by our own heat capacities. For 19 oxide and nitride films the median was 0.8 too, but that range was 0.5 to 1.6, and it predicted the changes between one laboratory's films no better than assuming none. In–Zn and In–Ga–Zn oxides read 0.45 to 0.75, and no oxide of Hf or Zr could be checked. Other temperatures are nearly unchecked, and the cold values can be much lower still, as Si₃N₄'s was at 100 K.", "at_300_k_w_per_m_k": 0.869, "along_x_y_and_z_at_300_k_w_per_m_k": [0.822, 0.84, 0.946], "by_temperature_w_per_m_k": {"100 K": 0.46, "150 K": 0.622, "200 K": 0.735, "250 K": 0.814, "300 K": 0.869, "400 K": 0.938, "500 K": 0.975, "600 K": 0.997}}, "dielectric_response": {"method": "Perturbation theory in r²SCAN+rVV10 by our DFT code, on a shifted 2×2×2 mesh, with the ions' part from the harmonic modes at Γ. One soft mode can dominate that part in a cell.", "known_error": "These weren't themselves checked against measurements. In 356 oxide cells both constants were a median 2% above those of a method in VASP, whose static constant erred by about 25% against measured oxides. That one was 1.6 to 1.8 times too high for five of nine films with much La or Zr, and only 0.4 to 0.6 of the four highest measured constants, those of Nb₂O₅, SrTa₂O₆, LaLuO₃ and a bismuth borate.", "electronic_dielectric_constant": 4.16, "static_dielectric_constant": 13.5, "mean_born_charges_e": {"Ga": 3.05, "In": 3.37, "O": -2.07, "Sn": 4.07}}, "run_times": ["r²SCAN+rVV10 relaxation, perturbation theory with a field and Allen–Feldman sums in our DFT code (100 atoms): 570 s on 16 vCPUs (AMD EPYC)."]}